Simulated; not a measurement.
{"formula": "CrNi15Ge4", "space_group": "P4/mmm", "property": "magnetic ground state among collinear orders", "method": {"name": "r²SCAN", "program": "dft", "known_error": "On metals of V to Ni other than oxides and halides in our tests, it told rightly whether a magnet has a net moment or is an antiferromagnet in 82 of 96, made strong magnets' net moments 14% too large on average, and gave moments to 13 of 22 that have no magnetic order. Its competing phases and elements may have used any of our builds. Put on one zero, their energies agreed within 0.13 meV per atom in nine of ten, but about one magnetic run in fifty ended in another state."}, "notes": ["The moments are spins alone, and a site's is that within a sphere whose radius is about 0.4 of its atom's shortest bond.", "A label such as Ni2 counts that element's sites, in the structure's order.", "The polarisation is averaged over about 0.1 eV.", "Moments that are too large can reverse the polarisation's sign, as they do in iron.", "r²SCAN puts the magnetic metals Cr, Fe and Co too low in energy beside many of their compounds, so one that has been made can seem unstable, most of all where that element is among its competing phases.", "In our tests r²SCAN made most magnetic metals' net moments too large, a few by over half. A weak moment can be several times too large, and even a large one may not be real."], "caution": "Some of these results are doubtful; see the notes after them.", "structure": {"cell": {"a": 3.532, "c": 17.63}, "sites": [["Cr", "1a", 0, 0, 0], ["Ni", "1c", 0.5, 0.5, 0], ["Ni", "2e", 0, 0.5, 0.5], ["Ni", "2h", 0.5, 0.5, 0.1996], ["Ni", "2h", 0.5, 0.5, 0.3996], ["Ni", "4i", 0, 0.5, 0.0989], ["Ni", "4i", 0, 0.5, 0.2994], ["Ge", "2g", 0, 0, 0.1998], ["Ge", "2g", 0, 0, 0.4]], "relaxed_in": "r²SCAN", "starting_structure": "a calculated one from the Alexandria database"}, "values": {"magnetic_order": "ferromagnetic", "kind_of_order_is_decided_in_this_method": false, "net_moment_μB_per_formula_unit": 1.65, "magnetisation_T": 0.087, "site_moments_μB": {"Cr": 2.27, "Ni2": -0.06, "Ni3": -0.05, "Ni4": -0.03, "Ni5": -0.13}, "spin_polarisation_at_fermi_level_percent": 41, "list_of_orders": [{"order": "parallel spins", "energy_meV_per_magnetic_atom": 0}, {"order": "spins opposed in none of the Cr–Cr pairs at 3.53 Å and all at 17.63 Å", "energy_meV_per_magnetic_atom": 1.0}, {"order": "spins opposed in 1/4 of the Cr–Cr pairs at 3.53 Å and none at 17.63 Å", "energy_meV_per_magnetic_atom": 42}, {"order": "spins opposed in half of the Cr–Cr pairs at 3.53 Å and all at 17.63 Å", "energy_meV_per_magnetic_atom": 79}, {"order": "spins opposed in all of the Cr–Cr pairs at 3.53 Å and all at 17.63 Å", "energy_meV_per_magnetic_atom": 81}]}, "ground_state": {"method": "r²SCAN", "program": "dft", "energy_above_hull_meV_per_atom": 11}, "notes_on_the_results": {"notes": ["By their coarse meshes of k-points, the list's energies can be several meV off.", "The magnetic order is undecided, since the lowest states are too close to rank with confidence. One of them has opposed spins and no net moment, and the values are for another.", "This is the lowest state found from nine collinear starts. The list's distances and energies, per Cr, are from rougher runs with fewer k-points, on the structure relaxed from parallel spins. With the full k-points, and relaxed only where that promised a gain, the best other state lies 0.6 meV per Cr higher. The list leaves out further states, from +81 up."]}}